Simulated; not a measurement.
{"formula": "Rh2Zr2O7", "space_group": "Fd-3m", "property": "effective masses", "method": {"name": "r²SCAN without spin–orbit coupling or phonons, as the bare bands' conductivity masses, averaged over each edge's carriers at 300 K", "program": "The DFT code and BoltzTraP2 26.3.1"}, "notes": ["The distance to the next band is the least at one k-point, among the states within 0.1 eV of the edge.", "The remaining notes are on the crystal's structure and ground state.", "In our tests on compounds of Rh, Ir, Pd, Pt or Au with oxygen or a halogen, the gap in r²SCAN was typically 30 to 50% narrower than HSE06's, which may itself be too wide."], "caution": "Some of these results are doubtful; see the notes after them.", "structure": {"origin_choice": 2, "cell": {"a": 9.869}, "sites": [["Rh", "16c", 0, 0, 0], ["Zr", "16d", 0.5, 0.5, 0.5], ["O", "8b", 0.375, 0.375, 0.375], ["O", "48f", 0.3573, 0.125, 0.125]], "relaxed_in": "r²SCAN", "starting_structure": "a calculated one from the Alexandria database"}, "values": {"electron_mass_mₑ": 0.96, "electron_density_of_states_mass_mₑ": 1.5, "effective_density_of_conduction_states_at_300_K_per_cm3": 4.5e+19, "conduction_bottom_at": "Γ", "distance_to_the_next_conduction_band_eV": 0.0, "hole_mass_mₑ": 3.6, "hole_density_of_states_mass_mₑ": 9.1, "effective_density_of_valence_states_at_300_K_per_cm3": 6.9e+20, "valence_top_at": "X", "distance_to_the_next_valence_band_eV": 0.0}, "ground_state": {"method": "r²SCAN", "program": "dft", "energy_above_hull_meV_per_atom": 79, "magnetic_order": "none"}, "notes_on_the_results": {"notes": ["Two bands meet at the conduction bottom, to within 5 meV.", "Two bands meet at the valence top, to within 5 meV.", "The gap of these bands, 1.41 eV, is well under HSE06's with spin–orbit coupling, 2.88, but HSE06 can overstate the gaps of such compounds, so either may be the nearer."], "on_the_method": {"known_error": "We have no test on bands as narrow as its holes', whose masses depend strongly on the functional, and whose real carriers often hop as small polarons."}}, "run_times": {"this_property": ["r²SCAN single point with band energies (22 atoms, 4×4×4 k-mesh, bands at 16 k-points): 12 s on 4 vCPUs (AMD EPYC).", "r²SCAN single point with band energies, 4 runs (22 atoms, 4×4×4 k-mesh): from 9 s (bands at 90 k-points) to 32 s (bands at 320 k-points) on 16 vCPUs (AMD EPYC), summing to 77 s.", "BoltzTraP2, band interpolation and Boltzmann transport (22 atoms, 8 bands, 162 irreducible k-points): 7 s on 4 vCPUs (AMD EPYC).", "Together these used 22 vCPU-minutes."]}}